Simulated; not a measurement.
{"formula": "Rh2TiSn", "space_group": "I4/mmm", "property": "relaxed structure and ground state", "method": {"name": "r²SCAN+rVV10", "program": "dft", "spin_orbit_shift_from": {"band gap": "r²SCAN+rVV10+SOC", "formation energy": "r²SCAN+rVV10+SOC"}, "in_general": "The crystal is relaxed with density functional theory in a plane-wave PAW code, using r²SCAN+rVV10, with spin. That is r²SCAN, a meta-GGA functional, with the nonlocal rVV10 term for dispersion forces. DFT starts from a learned potential's guess (PET-MAD or PET-OMat) where that lies near the starting structure, and from the starting structure too where the guess goes far. A few collinear magnetic orders are tried wherever a moment survives, and the relaxation keeps the starting symmetry unless such an order lowers it. All this is at 0 K, for perfectly ordered crystals, without zero-point energy, spin–orbit coupling or a Hubbard U."}, "values": {"volume_Å3_per_atom": 15.37, "density_g_per_cm3": 10.06, "formation_energy_eV_per_atom": -0.807, "cohesive_energy_eV_per_atom": 5.81, "band_gap_eV": 0.0, "formation_energy_with_spin_orbit_eV_per_atom": -0.803, "band_gap_with_spin_orbit_eV": 0.0, "magnetic_order": "none"}, "structure": {"cell": {"a": 4.105, "c": 7.294}, "sites": [["Rh", "4d", 0, 0.5, 0.25], ["Ti", "2a", 0, 0, 0], ["Sn", "2b", 0, 0, 0.5]], "relaxed_in": "r²SCAN+rVV10", "starting_structure": "a calculated one from the Open Quantum Materials Database", "before_relaxation": {"space_group": "I4/mmm", "cell": {"a": 4.146, "c": 7.364}, "sites": [["Rh", "4d", 0, 0.5, 0.25], ["Ti", "2a", 0, 0, 0], ["Sn", "2b", 0, 0, 0.5]]}}, "notes_on_the_results": {"notes": ["Relaxed Rh₂TiSn: space group I4/mmm, 4 atoms in the primitive cell, 15.37 Å³ per atom, 10.06 g/cm³", "Neighbours: Rh has 4 Ti at 2.75 Å, 4 Sn at 2.75 Å and 4 Rh at 2.90 Å [cuboctahedron]. Ti has 8 Rh at 2.75 Å and 4 Sn at 2.90 Å [cuboctahedron]. Sn has 8 Rh at 2.75 Å and 4 Ti at 2.90 Å [cuboctahedron].", "Formation energy: −0.807 eV per atom, from fcc Rh (space group Fm-3m), ω-Ti (space group P6/mmm, lower in r²SCAN+rVV10 than its usual form) and grey Sn (space group Fd-3m).", "Magnetism: no moments. No lower state came from starting with parallel or opposed spins.", "Band gap (r²SCAN+rVV10): none, so it is a metal. The density of states at the Fermi level, averaged over about 0.1 eV, is 0.37 per eV per atom.", "In r²SCAN+rVV10 it is a metal with spin–orbit coupling and without it. The coupling lowers the density of states at the Fermi level by 0.01 per eV per atom, to 0.36.", "In r²SCAN+rVV10 the coupling raises the formation energy by 0.004 eV per atom, to −0.803."]}, "run_times": {"this_calculation": ["The learned potential PET-MAD, first guess at the structure, which DFT may not use (4 atoms): 10 s on 4 vCPUs (Intel Xeon).", "r²SCAN+rVV10 single point, 7 runs: from 6 s (4 atoms, 600 k-points, spin-polarised, light settings) to 13 s (8 atoms, 300 k-points, spin-polarised, light settings) on 4 vCPUs, summing to 64 s.", "r²SCAN+rVV10 single point (8 atoms, 300 k-points, spin-polarised, light settings): 5 s on 16 vCPUs (AMD EPYC).", "r²SCAN+rVV10 relaxation (4 atoms, 600 k-points, 6 steps): 11 s on 4 vCPUs (Intel Xeon).", "r²SCAN+rVV10 relaxation (4 atoms, 3,456 k-points, 5 steps): 8 s on 16 vCPUs (AMD EPYC).", "r²SCAN+rVV10 single point with band energies (4 atoms, 800 k-points, bands at 301 k-points): 10 s on 4 vCPUs (Intel Xeon).", "r²SCAN+rVV10 single point with density of states (4 atoms, 14×14×14 k-mesh): 13 s on 4 vCPUs (Intel Xeon).", "r²SCAN+rVV10+SOC single point with density of states (4 atoms, 14×14×14 k-mesh): 10 s on 16 vCPUs (AMD EPYC).", "Together these used 13 vCPU-minutes."]}}